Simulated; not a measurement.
{"subject": "3C-SiC with V on 3.12% of the Si sites (1.5×10²¹ cm⁻³)", "series": ["Dopants on 3.12% of the Si sites of 3C-SiC (1.5×10²¹ cm⁻³)", "V on Si in 3C-SiC"], "host": {"name": "3C-SiC", "space_group": "F-43m", "conventional_vectors_ang": {"a": [4.357, 0.0, 0.0], "b": [0.0, 0.0, 4.357], "c": [0.0, -4.357, 0.0]}, "about": "Its lattice was relaxed beforehand in our DFT code, with r²SCAN.", "conduction_edge_at": "X", "valence_edge_at": "Γ"}, "cell": {"about": "One neutral dopant in a periodic cell with the undoped lattice, so the dopants form an ordered array, all of them substitutional, with no pairs, clusters or compensating defects. It doesn't show whether so much can be dissolved, or how much of it would be active in a real sample. In particular, one neutral dopant can't form a negative DX centre by taking another's electron.", "formula": "Si31C32V", "nearest_dopants_apart_ang": 8.7, "vectors_ang": [[8.713, 0.0, 0.0], [0.0, 8.713, 0.0], [0.0, 0.0, 8.713]]}, "structure": {"method": "r²SCAN in VASP 6.6.1 (our patched build), on a k-mesh of 3×3×3, through Γ, with our own optimiser. PBEsol first relaxed 6 starts with no symmetry in a cell of 64 atoms: the dopant on its site, with its neighbours moved out or in, with a bond broken in either of two ways, and shaken. r²SCAN then relaxed the lowest few there, each with the symmetry that it nearly had, and the best once more with no symmetry and a bond stretched. A form with less symmetry is taken only if it's lower by about 0.03 eV. In r²SCAN, a dopant whose valence differs from the replaced atom's began with a moment, and unless one is given lost it, or was lower without it. A hybrid's own relaxation, which wasn't run, might trap a carrier that this leaves free.", "site": "Si site, beside 4 C", "point_group": "-42m", "keeps_the_site's_symmetry": false, "dopant's_move_ang": 0.0, "bonds_ang": ["C 1.965", "C 1.965", "C 1.965", "C 1.965"], "moment_bohr_magnetons": 1.0, "the_replaced_atom's_bonds_ang": ["C 1.887", "C 1.887", "C 1.887", "C 1.887"], "atoms_near_the_dopant_ang": ["V 0.000 0.000 0.000", "C 1.128 -1.128 -1.148", "C 1.128 1.128 1.148", "C -1.128 -1.128 1.148", "C -1.128 1.128 -1.148", "Si 2.182 2.182 0.000", "Si 2.182 -2.182 0.000", "Si -2.182 2.182 0.000", "Si -2.182 -2.182 0.000", "Si -0.003 2.190 2.192", "Si 0.003 2.190 -2.192", "Si 0.003 -2.191 2.192", "Si -0.003 -2.191 -2.192", "Si 2.190 -0.003 2.192", "Si 2.190 0.003 -2.192", "Si -2.191 0.003 2.192", "Si -2.191 -0.003 -2.192", "C 1.090 3.268 -1.089", "C 1.090 -3.269 1.089", "C 3.268 -1.090 1.089", "C 3.268 1.090 -1.089", "C -3.269 -1.090 -1.089", "C -3.269 1.090 1.089", "C -1.090 3.268 1.089", "C -1.090 -3.269 -1.089", "C 1.092 -1.093 3.273", "C 1.092 1.092 -3.273", "C -1.092 -1.093 -3.273", "C -1.092 1.092 3.273"], "other_forms": [{"energy_over_it_eV": 0.12, "site": "Si site, beside 4 C", "point_group": "-43m", "keeps_the_site's_symmetry": true, "dopant's_move_ang": 0.0, "bonds_ang": ["C 1.963", "C 1.963", "C 1.963", "C 1.963"], "moment_bohr_magnetons": 1.0}], "notes": ["Another site or form lies close, and the other methods might prefer it."]}, "lattice_strain": {"method": "r²SCAN in VASP 6.6.1 (our patched build): the doped cell's stress, less the undoped cell's and corrected for the plane waves' cutoff and the forces left on its atoms, over the host's stiffness. This is the strain that would free the cell, to first order, averaged over the dopant's orientations. It includes the free carriers' own effect. The bands below are at the undoped lattice, and the gap's further change is the undoped host's under this strain, in r²SCAN.", "known_error": "Against measured lattices, for 17 dopants in Si, Ge, diamond, GaAs, GaSb and two oxides, the median error in the strain over the dopants' density was 0.25 Å³, or 9%, with every sign right, which passed our check. In those oxides, Nb's in SrTiO₃ was 1% too large, and Sn's in In₂O₃ 37% too small. It has no layered host.", "mean_linear_strain_percent": 0.197, "linear_strain_over_the_dopants'_density_ang3": 1.3, "gap's_further_change_eV": 0.004}, "bands": {"method": "Each method is a self-consistent run in VASP 6.6.1 (our patched build) on the structure above, with a Gaussian smearing of 0.08 eV and no spin–orbit coupling. Our own script unfolds its orbitals by projecting them on the host's Bloch states. A doped cell's band edge is where most of the weight of the host's edge state has gone, so the dopant's own states may lie in the gap beyond it. Where the dopant splits degenerate states, an edge or valley is the mean of those that fold onto one k-point of the cell. Changes are from the same cell with no dopant, and an edge's own shift is against the mean potential at the cores of the host's atoms beyond the dopant's neighbours. A share on an atom is that of the weight within all the atoms' spheres. Carriers count as free where over half of their orbital (or 35%, if that gives a whole number of them) lies on the host's few states nearest the edge, or nearly all on its nearest dozen, and the edge itself holds some. Two filled orbitals that share one such state evenly count as one. The plane waves reach 430 eV, with the PAW files C_GW, Si_GW and V_sv. Levels are from the doped cell's valence edge, and their ranges are over the k-points that were run. The dopant's own are the states with over a quarter of their weight on it, within the energies that were looked at.", "known_error": "Which of a dopant's carriers are bound, and its own levels, weren't checked against measurements, and one dopant in a cell can't be a mixture of charge states. Mo on 6.25% of In₂O₃'s In sites has no free electrons here in HSE06, though measured Mo-doped films have 2 to 5×10²⁰ cm⁻³. In our tests on F in ZnO and Al in Si, a cutoff of 620 eV with finer grids moved the meta-GGAs' change of gap, Fermi level and mass by at most 1%. For Al in 54 atoms of Si, a finer k-mesh moved HSE06's by 3%, 1% and under 1%. The array's shape matters. For 147 dopants in two shapes of cell, scaled to one concentration, r²SCAN's change of gap differed by a median of 0.012 eV (28% of it), and for one in ten by over 0.04 eV, or more than its own size. ", "HSE06, a screened hybrid": {"k_mesh": "2×2×2, shifted off Γ", "spin": "It was started with a moment, and the array's moments are all parallel. An edge's level is the two spins' mean.", "outcome": "It gives no free carriers.", "moment_bohr_magnetons": {"cell": 1.0, "in_the_dopant's_sphere": 1.0, "in_its_neighbours'": -0.09}, "undoped_gap_eV": 2.223, "gap_change_eV": 0.105, "conduction_edge": {"shift_eV": -0.011, "weight_kept_percent": 90, "on_the_dopant_percent": 8.1, "minority_spin_over_majority_eV": 0.023}, "valence_edge": {"shift_eV": -0.116, "weight_kept_percent": 94, "on_the_dopant_percent": 2.4, "minority_spin_over_majority_eV": 0.01}, "gap_between_the_cell's_filled_and_empty_bands_at_the_k_points_run_eV": 1.757, "conduction_band_at_the_level_that_one_electron_for_each_dopant_would_reach": {"slope_over_the_undoped_band's": 0.8, "at_each_pair_of_k_points": [0.8, 0.8], "with_only_the_seven_nearest_put_down_to_the_array": 0.79, "with_the_array's_own_slowing": 0.78, "weight_kept_percent": 71, "on_the_dopant_percent": 30.0, "mostly_in_its_shell": "d", "on_the_replaced_atom_when_undoped_percent": 2.2}, "impurity_bands_in_the_gap": [{"spin": "majority", "mean_eV": 0.48, "range_eV": [0.45, 0.55], "filled_percent": 100, "on_the_dopant_percent": 70, "on_its_neighbours_percent": 8, "can_hold_electrons": 1}], "dopant's_own_levels": [{"shell": "d", "lies": "in the gap", "spin": "majority", "mean_eV": 0.48, "range_eV": [0.48, 0.48], "filled_percent": 100, "on_the_dopant_percent": 70}, {"shell": "d", "lies": "in the conduction band", "spin": "majority", "mean_eV": 3.05, "filled_percent": 0, "on_the_dopant_percent": 54}, {"shell": "d", "lies": "in the conduction band", "spin": "minority", "mean_eV": 3.15, "filled_percent": 0, "on_the_dopant_percent": 29}, {"shell": "d", "lies": "in the conduction band", "spin": "minority", "filled_percent": 0, "on_the_dopant_percent": 80}, {"shell": "d", "lies": "in the conduction band", "spin": "majority", "mean_eV": 4.08, "filled_percent": 0, "on_the_dopant_percent": 45}, {"shell": "d", "lies": "in the conduction band", "spin": "minority", "mean_eV": 4.35, "filled_percent": 0, "on_the_dopant_percent": 55}], "energies_looked_at_eV": [-1.2, 5.8], "notes": ["The cell's own gap is narrower than that between these edges, since other states lie between them."]}, "r²SCAN, a meta-GGA": {"k_mesh": "6×6×6, shifted off Γ", "spin": "It was started with a moment, and the array's moments are all parallel. An edge's level is the two spins' mean.", "outcome": "It gives no free carriers.", "moment_bohr_magnetons": {"cell": 1.0, "in_the_dopant's_sphere": 0.96, "in_its_neighbours'": -0.08}, "undoped_gap_eV": 1.72, "gap_change_eV": 0.11, "conduction_edge": {"shift_eV": -0.003, "weight_kept_percent": 89, "on_the_dopant_percent": 8.2, "minority_spin_over_majority_eV": 0.021}, "valence_edge": {"shift_eV": -0.113, "weight_kept_percent": 94, "on_the_dopant_percent": 2.6, "minority_spin_over_majority_eV": 0.009}, "gap_between_the_cell's_filled_and_empty_bands_at_the_k_points_run_eV": 0.463, "conduction_band_at_the_level_that_one_electron_for_each_dopant_would_reach": {"slope_over_the_undoped_band's": 0.83, "at_each_pair_of_k_points": [0.83, 0.82], "with_only_the_seven_nearest_put_down_to_the_array": 0.81, "with_the_array's_own_slowing": 0.79, "weight_kept_percent": 76, "on_the_dopant_percent": 26.0, "mostly_in_its_shell": "d", "on_the_replaced_atom_when_undoped_percent": 2.3}, "impurity_bands_in_the_gap": [{"spin": "majority", "mean_eV": 1.28, "range_eV": [1.19, 1.35], "filled_percent": 100, "on_the_dopant_percent": 82, "on_its_neighbours_percent": 4, "can_hold_electrons": 1}], "dopant's_own_levels": [{"shell": "d", "lies": "in the gap", "spin": "majority", "mean_eV": 1.28, "range_eV": [1.19, 1.35], "filled_percent": 100, "on_the_dopant_percent": 82}, {"shell": "d", "lies": "in the conduction band", "spin": "majority", "mean_eV": 1.92, "range_eV": [1.83, 1.98], "filled_percent": 0, "on_the_dopant_percent": 83}, {"shell": "d", "lies": "in the conduction band", "spin": "majority", "mean_eV": 3.08, "range_eV": [2.33, 4.05], "filled_percent": 0, "on_the_dopant_percent": 46}, {"shell": "d", "lies": "in the conduction band", "spin": "minority", "mean_eV": 3.23, "range_eV": [2.39, 4.11], "filled_percent": 0, "on_the_dopant_percent": 58}], "energies_looked_at_eV": [-1.2, 5.3], "notes": ["The cell's own gap is narrower than that between these edges, since other states lie between them."]}, "TASK, a meta-GGA made for band gaps": {"k_mesh": "6×6×6, shifted off Γ", "spin": "It was started with a moment, and the array's moments are all parallel. An edge's level is the two spins' mean.", "outcome": "It gives no free carriers.", "moment_bohr_magnetons": {"cell": 1.0, "in_the_dopant's_sphere": 1.1, "in_its_neighbours'": -0.16}, "undoped_gap_eV": 1.99, "gap_change_eV": 0.105, "conduction_edge": {"shift_eV": -0.011, "weight_kept_percent": 88, "on_the_dopant_percent": 9.3, "minority_spin_over_majority_eV": 0.047}, "valence_edge": {"shift_eV": -0.116, "weight_kept_percent": 94, "on_the_dopant_percent": 2.5, "minority_spin_over_majority_eV": 0.013}, "gap_between_the_cell's_filled_and_empty_bands_at_the_k_points_run_eV": 0.494, "conduction_band_at_the_level_that_one_electron_for_each_dopant_would_reach": {"slope_over_the_undoped_band's": 0.8, "at_each_pair_of_k_points": [0.81, 0.79], "with_only_the_seven_nearest_put_down_to_the_array": 0.78, "with_the_array's_own_slowing": 0.76, "weight_kept_percent": 72, "on_the_dopant_percent": 29.0, "mostly_in_its_shell": "d", "on_the_replaced_atom_when_undoped_percent": 2.3}, "impurity_bands_in_the_gap": [{"spin": "majority", "mean_eV": 1.42, "range_eV": [1.33, 1.49], "filled_percent": 100, "on_the_dopant_percent": 82, "on_its_neighbours_percent": 4, "can_hold_electrons": 1}], "dopant's_own_levels": [{"shell": "d", "lies": "in the gap", "spin": "majority", "mean_eV": 1.42, "range_eV": [1.33, 1.49], "filled_percent": 100, "on_the_dopant_percent": 82}, {"shell": "d", "lies": "in the gap", "spin": "majority", "mean_eV": 2.08, "range_eV": [1.98, 2.13], "filled_percent": 0, "on_the_dopant_percent": 85}, {"shell": "d", "lies": "in the conduction band", "spin": "majority", "range_eV": [2.52, 4.38], "filled_percent": 0, "on_the_dopant_percent": 50}, {"shell": "d", "lies": "in the conduction band", "spin": "minority", "mean_eV": 3.68, "range_eV": [2.73, 5.02], "filled_percent": 0, "on_the_dopant_percent": 59}], "energies_looked_at_eV": [-1.0, 5.6], "notes": ["The cell's own gap is narrower than that between these edges, since other states lie between them."]}, "LAK, a meta-GGA made for gaps and bonding": {"k_mesh": "6×6×6, shifted off Γ", "spin": "It was started with a moment, and the array's moments are all parallel. An edge's level is the two spins' mean.", "outcome": "It gives no free carriers.", "moment_bohr_magnetons": {"cell": 1.0, "in_the_dopant's_sphere": 0.99, "in_its_neighbours'": -0.09}, "undoped_gap_eV": 2.134, "gap_change_eV": 0.077, "conduction_edge": {"shift_eV": -0.035, "weight_kept_percent": 88, "on_the_dopant_percent": 11.0, "minority_spin_over_majority_eV": 0.031}, "valence_edge": {"shift_eV": -0.112, "weight_kept_percent": 94, "on_the_dopant_percent": 2.6, "minority_spin_over_majority_eV": 0.008}, "gap_between_the_cell's_filled_and_empty_bands_at_the_k_points_run_eV": 0.746, "conduction_band_at_the_level_that_one_electron_for_each_dopant_would_reach": {"slope_over_the_undoped_band's": 0.75, "at_each_pair_of_k_points": [0.75, 0.74], "with_only_the_seven_nearest_put_down_to_the_array": 0.72, "with_the_array's_own_slowing": 0.69, "weight_kept_percent": 62, "on_the_dopant_percent": 34.0, "mostly_in_its_shell": "d", "on_the_replaced_atom_when_undoped_percent": 2.3}, "impurity_bands_in_the_gap": [{"spin": "majority", "mean_eV": 1.27, "range_eV": [1.19, 1.34], "filled_percent": 100, "on_the_dopant_percent": 82, "on_its_neighbours_percent": 4, "can_hold_electrons": 1}], "dopant's_own_levels": [{"shell": "d", "lies": "in the gap", "spin": "majority", "mean_eV": 1.27, "range_eV": [1.19, 1.34], "filled_percent": 100, "on_the_dopant_percent": 82}, {"shell": "d", "lies": "in the gap", "spin": "majority", "mean_eV": 2.17, "range_eV": [2.08, 2.22], "filled_percent": 0, "on_the_dopant_percent": 85}, {"shell": "d", "lies": "in the conduction band", "spin": "majority", "mean_eV": 3.28, "range_eV": [2.59, 4.39], "filled_percent": 0, "on_the_dopant_percent": 49}, {"shell": "d", "lies": "in the conduction band", "spin": "minority", "mean_eV": 3.52, "range_eV": [2.75, 4.45], "filled_percent": 0, "on_the_dopant_percent": 60}], "energies_looked_at_eV": [-1.2, 5.7], "notes": ["The cell's own gap is narrower than that between these edges, since other states lie between them."]}}, "run_times": ["PBEsol relaxation of a doped cell in VASP, 6 runs (64 atoms): 326 to 589 s each on 8 vCPUs (AMD EPYC).", "r²SCAN relaxation of a doped cell in VASP, 4 runs (64 atoms): 327 to 910 s each on 16 vCPUs (AMD EPYC, Intel Xeon).", "r²SCAN relaxation of a doped cell in VASP (64 atoms): 2,198 s on 32 vCPUs (AMD EPYC).", "r²SCAN stress of the doped cell in VASP (64 atoms): 834 s on 32 vCPUs (AMD EPYC).", "r²SCAN stress of the undoped cell in VASP (64 atoms): 583 s on 8 vCPUs (AMD EPYC).", "r²SCAN bands of the doped cell in VASP (64 atoms): 1,246 s on 32 vCPUs (AMD EPYC).", "r²SCAN bands of the undoped cell in VASP (64 atoms): 309 s on 32 vCPUs (AMD EPYC).", "TASK bands of the doped cell in VASP (64 atoms): 1,053 s on 32 vCPUs (AMD EPYC).", "TASK bands of the undoped cell in VASP (64 atoms): 179 s on 32 vCPUs (AMD EPYC).", "LAK bands of the doped cell in VASP (64 atoms): 1,125 s on 32 vCPUs (AMD EPYC).", "LAK bands of the undoped cell in VASP (64 atoms): 204 s on 32 vCPUs (AMD EPYC).", "HSE06 bands of the doped cell in VASP (64 atoms): 2,181 s on 32 vCPUs (AMD EPYC).", "HSE06 bands of the undoped cell in VASP (64 atoms): 603 s on 32 vCPUs (AMD EPYC)."]}